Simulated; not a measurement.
{"formula": "C13H10Ag3As2NO5", "space_group": "P-1", "property": "one free layer's structure and bands, and the energy to peel it off the crystal", "method": {"name": "r²SCAN+rVV10, with HSE06 for the gap that is marked so", "program": "dft", "known_error": "In our tests its exfoliation energies lay within the wide scatter of measurements for three crystals and 35% under the one measurement for a fourth, the gaps of 11 monolayers were on average a fifth narrower than tunnelling spectra give on a substrate (which itself narrows them), and the ionisation energies of three dichalcogenides were within 0.15 eV of the usual values on a substrate, so that with the narrow gaps their affinities came out 0.4 to 0.6 eV too large, while wide-gap BN's ionisation energy was 1.5 eV too small. Those tests were all without HSE06."}, "notes": ["Here k is in the reciprocal vectors of the layer's cell.", "The layer's values leave out spin–orbit coupling.", "The shortest contact between the crystal's layers is H–H.", "The layer was relaxed with about 14 Å of vacuum between its images, keeping its symmetry, and wasn't tested for distortions or unstable vibrations. Its cell is converged to about 0.3% by its stress, with any steps made between relaxations in fixed cells.", "The space group and the ground state are the bulk crystal's, as are the sizes of the errors in the later notes, though their warnings about the method hold for the layer too.", "The remaining notes are on the crystal's structure and ground state.", "r²SCAN+rVV10 puts Cu's and Ag's filled d levels too high, so such a compound's gap is typically 0.6 to 1.1 eV too narrow, and can close."], "caution": "Some of these results are doubtful; see the notes after them.", "values": {"exfoliation_energy_meV_per_Å2": 16.4, "exfoliation_energy_meV_per_atom": 15, "layer_band_gap_eV": 2.43, "layer_gap_is_direct": true, "layer_valence_top_at": "k = (0, 0.5)", "layer_conduction_bottom_at": "k = (0, 0.5)", "layer_band_gap_hse06_eV": 3.53, "layer_ionisation_energy_eV": 4.25, "layer_electron_affinity_eV": 1.83, "layer_magnetic_order": "none", "layer_thickness_between_outermost_nuclei_Å": 16.25, "layer_strain_when_freed_percent": {"least": -1.1, "greatest": 0.8}, "layer_spacing_in_the_crystal_Å": 12.65, "shortest_contact_between_layers_Å": 2.26}, "structure": {"free_layer": {"layer_group_in_its_standard_setting": "p-1", "cell": {"a": 5.683, "b": 10.926, "gamma": 94.42}, "columns": ["element", "x", "y", "height_Å"], "atoms": [["Ag", 0.19, 0.7259, -1.557], ["Ag", 0.2857, 0.0077, -0.72], ["Ag", 0.7024, 0.7151, -0.33], ["Ag", 0.2976, 0.2849, 0.33], ["Ag", 0.7144, 0.9923, 0.72], ["Ag", 0.81, 0.2741, 1.557], ["C", 0.6367, 0.7411, -7.158], ["C", 0.8544, 0.8052, -6.939], ["C", 0.4696, 0.7295, -6.141], ["C", 0.9071, 0.8564, -5.693], ["C", 0.5192, 0.7817, -4.894], ["C", 0.7388, 0.8439, -4.679], ["C", 0.137, 0.4459, -4.184], ["C", 0.989, 0.5415, -4.11], ["C", 0.0781, 0.3361, -3.519], ["C", 0.7816, 0.5283, -3.367], ["C", 0.8678, 0.3239, -2.8], ["C", 0.7189, 0.4187, -2.712], ["C", 0.2439, 0.5555, -0.924], ["C", 0.7561, 0.4445, 0.924], ["C", 0.2811, 0.5813, 2.712], ["C", 0.1322, 0.6761, 2.8], ["C", 0.2184, 0.4717, 3.367], ["C", 0.9218, 0.6639, 3.519], ["C", 0.011, 0.4585, 4.11], ["C", 0.863, 0.5541, 4.184], ["C", 0.2612, 0.1561, 4.679], ["C", 0.4808, 0.2182, 4.894], ["C", 0.0929, 0.1436, 5.693], ["C", 0.5304, 0.2705, 6.141], ["C", 0.1456, 0.1948, 6.939], ["C", 0.3634, 0.2589, 7.158], ["As", 0.8221, 0.9086, -2.952], ["As", 0.7638, 0.1747, -1.925], ["As", 0.2362, 0.8253, 1.925], ["As", 0.1779, 0.0914, 2.952], ["O", 0.8106, 0.0669, -3.221], ["O", 0.1053, 0.886, -2.652], ["O", 0.6281, 0.8612, -1.772], ["O", 0.4755, 0.1734, -1.638], ["O", 0.9229, 0.1336, -0.607], ["O", 0.0771, 0.8664, 0.607], ["O", 0.5245, 0.8266, 1.638], ["O", 0.3719, 0.1388, 1.772], ["O", 0.8947, 0.114, 2.652], ["O", 0.1894, 0.9331, 3.221], ["N", 0.2523, 0.4545, -0.583], ["N", 0.7477, 0.5455, 0.583], ["H", 0.5971, 0.6999, -8.126], ["H", 0.9841, 0.8148, -7.734], ["H", 0.3003, 0.6795, -6.318], ["H", 0.0777, 0.9047, -5.503], ["H", 0.3005, 0.4572, -4.745], ["H", 0.0349, 0.6273, -4.626], ["H", 0.3895, 0.7745, -4.094], ["H", 0.1946, 0.262, -3.544], ["H", 0.6669, 0.6029, -3.294], ["H", 0.5569, 0.4077, -2.14], ["H", 0.4431, 0.5923, 2.14], ["H", 0.3332, 0.3971, 3.294], ["H", 0.8054, 0.738, 3.544], ["H", 0.6105, 0.2255, 4.094], ["H", 0.9651, 0.3727, 4.626], ["H", 0.6995, 0.5427, 4.745], ["H", 0.9223, 0.0953, 5.503], ["H", 0.6997, 0.3205, 6.318], ["H", 0.0159, 0.1852, 7.734], ["H", 0.4029, 0.3001, 8.126]], "relaxed_in": "r²SCAN+rVV10"}, "bulk_crystal": {"cell": {"a": 5.743, "b": 10.853, "c": 12.7, "alpha": 86.5, "beta": 86.09, "gamma": 85.18}, "sites": [["Ag", "2i", 0.1597, 0.2707, 0.1258], ["Ag", "2i", 0.2785, 0.9876, 0.0593], ["Ag", "2i", 0.3146, 0.7172, 0.9697], ["C", "2i", 0.0464, 0.6427, 0.2734], ["C", "2i", 0.0601, 0.5599, 0.663], ["C", "2i", 0.0926, 0.5336, 0.3341], ["C", "2i", 0.1568, 0.3424, 0.7814], ["C", "2i", 0.1555, 0.881, 0.5558], ["C", "2i", 0.2184, 0.8395, 0.4558], ["C", "2i", 0.2303, 0.4431, 0.074], ["C", "2i", 0.2584, 0.5452, 0.7212], ["C", "2i", 0.3094, 0.4354, 0.7802], ["C", "2i", 0.3198, 0.8699, 0.6321], ["C", "2i", 0.3947, 0.2271, 0.489], ["C", "2i", 0.4423, 0.7841, 0.4341], ["C", "2i", 0.4539, 0.1829, 0.3893], ["As", "2i", 0.2161, 0.9252, 0.7683], ["As", "2i", 0.2501, 0.1879, 0.852], ["O", "2i", 0.0659, 0.1022, 0.2076], ["O", "2i", 0.0809, 0.139, 0.9564], ["O", "2i", 0.2141, 0.0873, 0.7489], ["O", "2i", 0.3981, 0.876, 0.862], ["O", "2i", 0.4656, 0.8154, 0.1294], ["N", "2i", 0.2494, 0.545, 0.0438], ["H", "2i", 0.0251, 0.645, 0.6156], ["H", "2i", -0.0204, 0.9211, 0.5748], ["H", "2i", 0.0923, 0.8497, 0.3954], ["H", "2i", 0.1677, 0.7145, 0.2668], ["H", "2i", 0.2487, 0.521, 0.3784], ["H", "2i", 0.2207, 0.2702, 0.5078], ["H", "2i", 0.3759, 0.6186, 0.72], ["H", "2i", 0.3278, 0.1896, 0.3288], ["H", "2i", 0.4654, 0.4226, 0.8243], ["H", "2i", 0.4911, 0.7499, 0.3567]], "relaxed_in": "r²SCAN+rVV10", "starting_structure": "a measured one from the Crystallography Open Database"}}, "ground_state": {"method": "r²SCAN+rVV10", "program": "dft", "energy_above_hull_meV_per_atom": 316, "magnetic_order": "none"}, "notes_on_the_results": {"notes": ["Where the edges lie is less sure than the gap, since other valleys may come close.", "In HSE06, by the DFT code, at the same positions and without spin–orbit coupling, the layer's gap is 3.53 eV, direct or nearly so. The crystal's gap in HSE06 is 3.53 eV."]}, "run_times": {"this_property": ["r²SCAN+rVV10 single point, 10 runs (68 atoms): from 17 s to 25 s (both of those: 36 k-points) on 16 vCPUs, summing to 3.2 min.", "r²SCAN+rVV10 relaxation in a fixed cell, 6 runs (68 atoms): from 57 s (12 k-points, cell with vacuum, 10 steps) to 1.7 min (12 k-points, cell with vacuum, 15 steps) on 16 vCPUs (AMD EPYC), summing to 7.1 min.", "r²SCAN+rVV10 single point with band energies, 2 runs (68 atoms, 12 k-points, cell with vacuum): 50 s (bands at 31 k-points) and 73 s (bands at 47 k-points) on 16 vCPUs (AMD EPYC).", "HSE06 single point with band energies, 2 runs (68 atoms): 38 s (12 k-points, bands at 1 k-point) and 52 s (6 k-points, bands at 2 k-points, cell with vacuum) on 32 vCPUs (AMD EPYC).", "Together these used 4.1 vCPU-hours."]}}